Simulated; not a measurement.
{"formula": "AcAlNpO6", "space_group": "P312", "property": "effective masses", "method": {"name": "r²SCAN without spin–orbit coupling or phonons, as the bare bands' conductivity masses, averaged over each edge's carriers at 300 K", "program": "The DFT code and BoltzTraP2 26.3.1"}, "notes": ["A carrier's mass is the harmonic mean over directions.", "The distance to the next band is the least at one k-point, among the states within 0.1 eV of the edge.", "A density-of-states mass is that of one band with both spins which would hold as many carriers.", "The moments are held in their order, which a real crystal may have lost at 300 K. Another order, even of nearly the same energy, can halve or double a heavy mass.", "Values are capped at 50 mₑ. A heavier mass is only rough, and the interpolation's noise can make it far too light.", "In reality an actinide's 5f bands are much changed by spin–orbit coupling and by correlation, which are left out, so the figures for any edge that is made of them are only a rough guide.", "Coordinates of k are in the reciprocal axes of the conventional cell.", "The remaining notes are on the crystal's structure and ground state.", "A partly filled 5f shell has several states in r²SCAN, and a calculation can end in one that is up to 0.1 eV per atom above the lowest, with another gap and another ranking of the magnetic orders.", "The ground state's moments on neptunium are the spins alone, without the orbital moments that spin–orbit coupling brings. The real moments on neptunium, and their order, may be quite different, or they may vanish.", "r²SCAN puts the filled 5f levels of neptunium too high and the empty ones too low, so the real gap may be much wider than r²SCAN's, as it was by 1.5 to 2 eV in our tests of three dioxides.", "With spin–orbit coupling a gap in r²SCAN is usually too narrow, so it needn't be nearer the real one than the gap without.", "r²SCAN can choose the wrong magnetic order, or give one to a crystal that really has none."], "caution": "Some of these results are doubtful; see the notes after them.", "structure": {"cell": {"a": 5.276, "c": 5.418}, "sites": [["Al", "1a", 0, 0, 0], ["Ac", "1d", "1/3", "2/3", 0.5], ["Np", "1e", "2/3", "1/3", 0], ["O", "6l", 0.3145, 0.028, 0.2022]], "relaxed_in": "r²SCAN", "starting_structure": "a calculated one from the Alexandria database"}, "values": {"electron_mass_mₑ": 11, "electron_masses_by_direction_mₑ": {"in the ab plane": 8.2, "along c": 26}, "electron_density_of_states_mass_mₑ": 13, "effective_density_of_conduction_states_at_300_K_per_cm3": 1.2e+21, "conduction_bottom_at": "near k = (0.17, 0.12, 0)", "distance_to_the_next_conduction_band_of_its_spin_eV": 0.03, "distance_to_the_conduction_bottom_of_the_other_spin_eV": 0.15, "hole_mass_mₑ": 22, "hole_masses_by_direction_mₑ": {"in the ab plane": "over 50", "along c": 8.0}, "hole_density_of_states_mass_mₑ": 12, "effective_density_of_valence_states_at_300_K_per_cm3": 1.1e+21, "valence_top_at": "Γ", "distance_to_the_next_valence_band_of_its_spin_eV": 0.67, "distance_to_the_valence_top_of_the_other_spin_eV": 0.5}, "ground_state": {"method": "r²SCAN", "program": "dft", "energy_above_hull_meV_per_atom": 1, "magnetic_order": "ferromagnetic", "kind_of_order_is_decided_in_this_method": false}, "notes_on_the_results": {"notes": ["Holes, whose edge lies at Γ: 170 mₑ in the ab plane and 8.03 along c, with a harmonic mean of 22.0. Their density-of-states mass, that of one band with both spins which would hold as many carriers as all their valleys do, is 12.3 mₑ. At the edge's own wavevector, the next band of its spin lies 0.67 eV lower. Among the states within 0.1 eV of the edge, that vertical distance is no smaller. The other spin's edge lies about 0.50 eV lower.", "The gap of these bands, 2.02 eV, is well under HSE06's, 3.57, so their edges may be other states than the real ones, or have other shapes.", "The remaining notes are on the crystal's structure and ground state.", "The magnetic order is undecided, since the lowest states are too close to rank with confidence.", "The gap depends on the order: in r²SCAN and on the same k-points, another state, with opposed spins and no net moment, has a gap that is 0.10 eV wider."], "on_the_method": {"known_error": "We have no test on magnets or on bands as narrow as its electrons' and holes', whose masses depend strongly on the functional, and whose real carriers often hop as small polarons."}}, "run_times": {"this_property": ["r²SCAN single point with band energies, 4 runs (9 atoms, 384 k-points, spin-polarised): from 21 s (bands at 131 k-points) to 40 s (bands at 65 k-points) on 16 vCPUs (AMD EPYC), summing to 2.0 min.", "r²SCAN single point with band energies (9 atoms, 384 k-points, bands at 1 k-point, spin-polarised): 73 s on 4 vCPUs (Intel Xeon).", "BoltzTraP2, band interpolation and Boltzmann transport (9 atoms, 9 bands, 164 irreducible k-points): 6 s on 4 vCPUs (AMD EPYC).", "Together these used 37 vCPU-minutes."]}}